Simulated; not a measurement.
{"formula": "PrB2C2", "space_group": "P4/mbm", "property": "relaxed structure and formation energy", "method": {"name": "r²SCAN", "program": "our DFT code", "known_error": "On compounds of trivalent lanthanides with 4f in the core in our tests, it missed measured volumes by 1.5% and five formation enthalpies by 0.1 eV per atom on average. Its competing phases and elements may have used any of our builds. Put on one zero, their energies agreed within 0.13 meV per atom in nine of ten, but about one magnetic run in fifty ended in another state."}, "notes": ["A learned potential took the relaxation's first steps, and DFT finished it. No distortion of lower symmetry was looked for, except any that an order of spins or orbitals brings, so the crystal may be unstable against one.", "The hull is built from a list of measured and predicted phases of these elements, in the same method. Most of those were relaxed by a learned potential and then loosely by DFT, which in a few left the potential's cell as it was.", "The states at the Fermi level are averaged over about 0.1 eV.", "The formation energy is relative to double hcp Pr, α-rhombohedral B and graphite.", "Pr is calculated as trivalent, with its 4f electrons held in the core, so their moment and levels are left out. Its PAW file is pslibrary's, regenerated with an added f projector that was set by agreement with VASP.", "Holding 4f in the core leaves false steps in formation energy from one lanthanide to the next. The energy above the hull mostly cancels these steps. A frozen 4f shell overstates the lanthanides' contraction."], "values": {"formation_energy_eV_per_atom": -0.483, "energy_above_hull_meV_per_atom": 0, "band_gap_eV": 0.0, "states_at_fermi_level_per_eV_per_atom": 0.19, "unenhanced_sommerfeld_coefficient_mJ_per_K2_per_mol_of_atoms": 0.45, "density_g_per_cm3": 5.47, "volume_Å3_per_atom": 11.32, "magnetic_order_without_4f_moments": "none", "dimensions_of_bonding": 3, "is_polar": false, "nearest_neighbours_Å": {"B–C": 1.53, "Pr–C": 2.81}, "neighbours": {"Pr": "8 C at 2.81 Å and 8 B at 2.86 Å", "B": "3 C (1 at 1.53 and 2 at 1.61 Å), 1 B at 2.10 Å and 4 Pr at 2.86 Å", "C": "3 B (1 at 1.53 and 2 at 1.61 Å) and 4 Pr at 2.81 Å"}, "shortest_distances_of_other_pairs_Å": {"Pr–Pr": 3.81}, "lowest_mixture_of_other_formulas": [{"formula": "PrBC", "space_group": "P2_12_12_1", "share_of_atoms": 0.4, "formation_energy_eV_per_atom": -0.457, "structure_is_from": "the Materials Project"}, {"formula": "PrB4", "space_group": "P4/mbm", "share_of_atoms": 0.333, "formation_energy_eV_per_atom": -0.604, "structure_is_from": "the Materials Project"}, {"formula": "C", "share_of_atoms": 0.267}], "energy_above_that_mixture_meV_per_atom": -99}, "measured": ["Measured at an unlisted temperature: a = 5.385 Å and c = 3.817 Å (Ohoyama et al., Journal of the Physical Society of Japan 70, 3291, 2001; COD 1526161). The relaxed volume is 2.3% larger. In the measured cell, the relaxed fractional coordinates put every atom within 0.01 Å of its measured place.", "Measured: volume 11.07 Å³/atom (diffraction)."], "structure": {"cell": {"a": 5.39, "c": 3.897}, "sites": [["Pr", "2a", 0, 0, 0], ["B", "4h", 0.138, 0.638, 0.5], ["C", "4h", 0.3393, 0.8393, 0.5]], "relaxed_in": "r²SCAN", "before_relaxation": {"source": "a measured one from the Crystallography Open Database", "space_group": "P4/mbm", "cell": {"a": 5.385, "c": 3.817}, "sites": [["Pr", "2a", 0, 0, 0], ["B", "4h", 0.1382, 0.6382, 0.5], ["C", "4h", 0.3399, 0.8399, 0.5]]}}, "notes_on_the_results": {"notes": ["Through its 8 C, Pr shares faces with 2 Pr, edges with 4 Pr and 8 B, and corners with 8 Pr and 8 B. Through its 3 C, B shares edges with 4 Pr and 1 B, and corners with 4 Pr and 4 B (B–C–B 139°).", "Learned potentials relaxed some other structures of this formula and put them higher, and DFT didn't calculate them. The nearest is in space group P4_2/mmc, and is estimated to lie about 135 meV per atom higher.", "The relaxed crystal is itself among the listed phases, one from the Materials Project, and the Materials Project or the COD lists a sample in its space group.", "No moments survive from a start with parallel spins.", "Its electrons could fill whole bands, but these overlap the next by at least 1.79 eV."]}, "run_times": {"relaxation_and_ground_state": ["Our DFT code, r²SCAN single point, 4 runs (10 atoms): from 6 s (300 k-points, spin-polarised, light settings) to 14 s (784 k-points) on 4 vCPUs (AMD EPYC), summing to 34 s.", "Our DFT code, r²SCAN relaxation (10 atoms, 320 k-points, 6 steps): 11 s on 4 vCPUs (AMD EPYC).", "Our DFT code, r²SCAN single point with band energies (10 atoms, 350 k-points, bands at 198 k-points): 6 s on 16 vCPUs (AMD EPYC).", "Together these used 4.6 vCPU-minutes."]}}